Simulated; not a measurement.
{"property": "core-level binding energies and their shifts (XPS)", "surface": "bare NiSi(010), in the setting Pnma, whose b is the shortest axis", "species": "HBr (hydrogen bromide), after a reaction on the surface. It is split into Br (bonded to the surface's Si) and H (bonded to the surface's Si). Within the adsorbate 1 Br–H bond opened.", "structure_from": "r²SCAN+rVV10 in our DFT code relaxed it, after a search with a learned potential. That search was for the whole adsorbate and met this product on the way, so other products may lie lower, and the barrier to it wasn't calculated. In that functional it lies at -2.37 eV from the clean slab and the free adsorbate.", "series": ["Core levels of the products of the adsorption of the hydrides of Ge, As, Se and Br on bare NiSi(010), in the setting Pnma, whose b is the shortest axis, changing the element", "Core levels of the products of the adsorption of the hydrogen halides on bare NiSi(010), in the setting Pnma, whose b is the shortest axis, changing the halogen", "Core levels of the products of the adsorption of HBr on bare silicides and aluminides, changing the compound"], "slab": "The slab was cut from the bulk crystal, with 5 atomic layers. The lowest 2 are held at the bulk's places. Here its cell has 40 Ni, 40 Si, Br and H in all, on 1.13 nm², which makes 0.89 of the added species per nm². This five-layer slab takes a (1×2) distortion of up to 0.5 Å, which is calculated and not a measured one, and an adsorbate can change it. The clean face is metastable, as a rearranged form of a slab of 80 atoms lies about 0.1 eV lower in r²SCAN+rVV10.", "definition": "A binding energy is the energy that takes one electron out of that atom's core shell, with the other electrons relaxed and the nuclei held, as in the main line of an X-ray photoelectron spectrum (XPS). It counts from the Fermi level. For a shift from a gas, the clean face's work function is added. A shift is this line less the other, so that a positive one is a higher binding energy. Its initial-state part is the change in the depth of the shell's Kohn–Sham level without a hole, and its final-state part is the rest, which is negative where the hole is better screened. Satellites, multiplets and vibrations are left out.", "method": "Plane-wave PAW DFT in VASP 6.6.1, in r²SCAN, RPBE and PBEsol, all on that one structure, with a cutoff of 450 eV, real-space projectors, Gaussian smearing of 0.15 eV, a shifted 3×3 mesh, and the Coulomb kernel cut off across the vacuum. The PAW files are Ni, Si_GW, Br_GW and H. Each energy is the difference of two self-consistent total energies, with and without the hole (ΔSCF). The hole is spherical and has no spin, and the rest of the core is frozen. The runs have no spin. The electron goes to the Fermi level. Our own classical correction, for a charge and its mirror image with the calculated dipole, takes out the repulsion of the hole's periodic images. Charges are Bader's, from critic2, and count the hole's own. They're only a rough guide to a shift, since a hole makes its atom's basin swell, and the border between two atoms of one element moves easily. So a species' gain of Bader electrons overstates what the hole draws from the slab, most of all where its atom is bonded to the surface. A bond here is a distance within about 0.4 Å of the sum of two covalent radii.", "scale": "The calculation gives only differences, so each functional is made to match one measured line of each element, which no shift depends on: Br 3d5/2 at 77.36 eV in HBr gas (as given by Beach, 1985); Si 2p3/2 at 107.1 eV in SiH4 gas (our estimate from the 107.3 eV that Ozaki et al., 2016 give for Si 2p, which we take for the doublet's centre); Ni 2p3/2 at 852.8 eV from the Fermi level in NiAl (as given by Hsu et al., 1988).", "known_errors": "Our lab check was on faces of metals, clean and with atoms or small molecules. r²SCAN missed 19 measured shifts of the substrate's own top atoms by 0.07 eV on average, or 20% of their mean size (RPBE by 0.06 eV and PBEsol by 0.06 eV), and by 0.1 at most, and had the right sign in 15 of the 15 of 0.2 eV or more. It missed 34 binding energies by 0.20 eV on average, or 0.05% (RPBE by 0.26 eV and PBEsol by 0.27 eV), and by 0.7 at most. In a change of those from one species or surface to another it missed by 0.29 eV, or 23% of the changes' mean size. That met our own marks. It had no case like this one, with such a species on this sort of substrate, so these values' errors may be larger. The scale of Ni is set in a metallic crystal, and carries over to other materials less well. On such scales r²SCAN's binding energies of gases were off from measurements by -0.1 to +0.1 eV for Sn, -1.2 to -0.3 eV for Ti, -1.1 to -0.3 eV for Cr, +0.3 to +0.4 eV for Fe and +0.2 to +0.9 eV for Co (at most 0.3%), and no other element was tested. A distance between such a line and another element's has that error too, and shifts between like compounds should be surer. On the molecules by which we chose the PAW files, r²SCAN's shifts differed on average from those of all-electron PySCF, whose whole core relaxes, by 0.08 eV for Br (3%; 4 molecules; 0.01 eV in the final-state part alone), 0.18 eV for Si (7%; 6 molecules; 0.11 eV in the final-state part alone) and 0.08 eV for Ni (8%; 3 molecules; 0.23 eV in the final-state part alone). In tests on Al, Cu or Ru, a line moved by 0.02 eV on average and 0.07 at most with the holes twice as far apart, at the same coverage (6 holes, in PBEsol); by 0.01 eV on average and 0.02 at most with a finer k-mesh (6 holes, in PBEsol); by 0.04 eV on average and 0.14 at most with a cutoff of 600 eV and exact projectors (6 holes, in r²SCAN). At the top of a tall species the holes' distance moved one by 0.11 eV. No thicker slab of a metal was tested. No shift of a surface species from a free molecule was checked against measurements, and such a one also has the error of the face's vacuum level. The lines are for this coverage, and include the field of the species in the other cells. In three PBEsol tests outside metals, a quarter of the coverage moved a line by 0.14 to 0.37 eV, or 14 to 27% of the species' change to the vacuum level. A line also depends on its structure: bonds 0.02 Å shorter moved one molecule's Hf 4f by 0.22 eV.", "substrate": {"about": "Its own lines are of a hole in a supercell of 96 atoms of the bulk crystal, at the slab's calculated lattice. The scales' crystals have lattices of their own, so even a pure metal's line can differ a little from the one that sets its scale.", "binding_energy_eV": {"Ni 2p3/2": {"r²SCAN": 853.74, "RPBE": 853.68, "PBEsol": 853.66}, "Si 2p3/2": {"r²SCAN": 99.57, "RPBE": 99.68, "PBEsol": 99.77}}, "clean_face's_work_function_eV": {"r²SCAN": 4.72, "RPBE": 4.54, "PBEsol": 4.73}, "work_function_with_the_species_in_r²SCAN_eV": 4.94}, "lines": [{"line": "Br 3d5/2", "atom": "Br1", "which_is": "Br, bonded to Si of the surface", "atoms_like_it_with_itself": 1, "bond_lengths_ang": {"surface Si": [2.27]}, "height_over_the_clean_face's_outermost_heavy_atom_ang": 2.2, "binding_energy_eV": {"r²SCAN": 68.82, "RPBE": 68.87, "PBEsol": 68.84}, "shifts": [{"from": "free HBr's Br bonded to H", "eV": {"r²SCAN": -3.82, "RPBE": -3.96, "PBEsol": -3.79}, "initial-state_part_in_r²SCAN_eV": -0.32, "final-state_part_in_r²SCAN_eV": -3.5}], "in_r²SCAN": {"bader_charge_without_and_with_the_hole_e": [-0.67, -0.04], "species'_gain_of_bader_electrons_with_the_hole": 0.37, "correction_for_the_hole's_images_already_included_eV": -0.03}}, {"line": "Si 2p3/2", "atom": "Si2", "which_is": "surface Si bonded to 4 Ni and Si, and to Br of the species", "atoms_like_it_with_itself": 1, "bond_lengths_ang": {"Ni": [2.26, 2.37, 2.42, 2.43], "Si": [2.48], "species Br": [2.27]}, "height_over_the_clean_face's_outermost_heavy_atom_ang": 0.1, "binding_energy_eV": {"r²SCAN": 99.76, "RPBE": 99.82, "PBEsol": 99.93}, "shifts": [{"from": "the substrate's own line", "eV": {"r²SCAN": 0.19, "RPBE": 0.14, "PBEsol": 0.17}, "initial-state_part_in_r²SCAN_eV": 0.14, "final-state_part_in_r²SCAN_eV": 0.05}], "in_r²SCAN": {"bader_charge_without_and_with_the_hole_e": [0.78, -0.08], "correction_for_the_hole's_images_already_included_eV": 0.0}}, {"line": "Si 2p3/2", "atom": "Si3", "which_is": "surface Si bonded to H, 4 Ni and Si", "atoms_like_it_with_itself": 1, "bond_lengths_ang": {"H": [1.5], "Ni": [2.27, 2.39, 2.45, 2.45], "Si": [2.47]}, "height_over_the_clean_face's_outermost_heavy_atom_ang": 0.1, "binding_energy_eV": {"r²SCAN": 99.13, "RPBE": 99.23, "PBEsol": 99.33}, "shifts": [{"from": "the substrate's own line", "eV": {"r²SCAN": -0.44, "RPBE": -0.45, "PBEsol": -0.44}, "initial-state_part_in_r²SCAN_eV": -0.54, "final-state_part_in_r²SCAN_eV": 0.1}], "in_r²SCAN": {"bader_charge_without_and_with_the_hole_e": [0.86, -0.06], "correction_for_the_hole's_images_already_included_eV": 0.0}}], "agreement_of_the_functionals": {"shifts_whose_sign_they_agree_on": 3, "shifts_whose_sign_they_disagree_on": 0, "their_mean_span": "0.08 eV, or 5% of the shifts' mean size"}, "clean_face's_top_atoms'_binding_energies_in_r²SCAN_eV": ["Si bonded to 4 Ni and Si, 0.0 Å deep: 98.99", "Si bonded to 5 Ni, 0.0 Å deep: 99.49", "Si bonded to 6 Ni and Si, 1.7 Å deep: 99.35"], "structure": {"about": "In Å, with z along the outward normal. The atoms with lines are numbered, and the rest of the species and the slab's nearest atoms follow.", "cell_ang": [[10.179, 0.0, 0.0], [0.0, 11.095, 0.0], [0.0, 0.0, 19.0]], "atoms": ["Br1 0.00 0.00 0.00", "Si2 -0.39 0.70 -2.12", "Si3 4.71 0.68 -2.07", "H 5.10 0.12 -0.74", "Ni -2.10 2.17 -2.27", "Ni 3.01 2.18 -2.25", "Ni -1.97 -0.33 -3.56", "Ni 3.13 -0.33 -3.55", "Ni 0.49 2.94 -2.36", "Ni 0.57 -0.92 -3.64", "Ni 5.66 -0.93 -3.65", "Ni 5.57 2.95 -2.35", "Si 6.54 1.26 -3.62", "Si 1.49 1.27 -3.63", "Si -1.09 3.17 -3.93", "Si 3.99 3.16 -3.93", "Si -0.37 0.20 -5.42", "Si 4.72 0.20 -5.42"]}, "run_times": ["the ground state of a slab in VASP, in PBEsol and then RPBE and then r²SCAN (82 atoms): 1,373 s on 16 vCPUs (AMD EPYC).", "a core hole of a slab in VASP, in PBEsol and then RPBE and then r²SCAN, 3 runs (82 atoms): 1,282 to 2,047 s each on 16 vCPUs (AMD EPYC)."]}